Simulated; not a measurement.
{"material": "amorphous SiO₂/largely crystalline HfO₂ with an oxide layer of 75% Ge and 25% Be", "family": "dipole layers between amorphous silica and largely crystalline hafnia", "design": {"dopant": "Ge", "codopant": "Be", "share": 25}, "added_cations_1e14_per_cm2": {"Be": 1.81, "Ge": 5.44}, "method": "Learned potentials made this structure. NEP89 quenched the two films, and PET-MAD relaxed them, and then, with every mass set to 25 u, melted the middle of the stack at 5000 K, held it at 3200 K for 4.5 ps, cooled it to 1400 K in 9 ps and then to 100 K, and relaxed it. r²SCAN at 500 eV (PAW, Γ point, dipole correction) then relaxed it for up to 12 steps, towards 0.12 eV/Å. Atoms tagged 0 stayed where the potentials put them, and those tagged 2 moved as one body. The undoped stacks' and crystalline oxides' values were calculated beforehand in the DFT code, with the same PAW files. A threshold shift is the vacuum step of a blank, which is the same stack with a layer of HfO₂, less this stack's.", "check_against_measurements": "This method missed its check: for six elements, differences between mean shifts were 0.32 V off, where 0.25 was allowed and predicting no change gives 0.44. That supports a large change's direction, and not its size. The other quantities are unchecked. No measured shift was compared for Be. No measured shift was compared for Ge.", "limits": "There is no silicon channel, gate metal or fixed charge, and the layer was put at the interface by hand. The potentials have no explicit long-range electrostatics. PET-MAD's energies favour large dipoles more than r²SCAN's do, so it probably exaggerates differences between layers. The slab's free faces can set its gap. The melt's height is fixed by an assumed volume for each oxide, which the added thickness mostly repeats.", "note": "This is one small glass. Its step scatters from glass to glass by 0.6 to 1.2 V, depending on the layer, so only the mean of many is a prediction. A state's shares are as the DFT code divides it among the atoms, and another division would give other shares.", "zero_of_the_shifts": "The blank only adds HfO₂ to HfO₂, which should shift nothing, yet its vacuum step lies 0.26 ± 0.05 V from that of the stack with no layer, for an unknown cause. So the zero of these shifts is unsure by about that much, and those from the blank were mostly more negative than the measured ones. This layer's mean shift is negative from the blank and positive from the stack with no layer, so the calculation doesn't show which way it moves a threshold.", "threshold_shift_of_all_cells_V": {"mean": -0.013, "standard_error": 0.083, "cells": 125, "mean_from_the_stack_with_no_layer": 0.26}, "r2SCAN": {"vacuum_step_hafnia_less_silica_eV": -3.482, "slab_gap_eV": 2.847, "highest_filled_state_shares": {"O": 0.96, "Si": 0.03, "Hf": 0.0, "Ge": 0.01, "Be": 0.0}, "lowest_empty_state_shares": {"O": 0.42, "Si": 0.0, "Hf": 0.51, "Ge": 0.07, "Be": 0.0}, "threshold_shift_V": 2.054, "largest_force_left_eV_per_angstrom": 0.098, "dopants": {"Be": {"effective_coordination_number": 3.25, "oxygen_bond_angstrom": 1.565, "share_of_its_oxygens_on_Si": 0.29, "share_of_its_oxygens_on_Hf": 0.71}, "Ge": {"effective_coordination_number": 4.34, "oxygen_bond_angstrom": 1.798, "share_of_its_oxygens_on_Si": 0.31, "share_of_its_oxygens_on_Hf": 0.69}}, "Si_O_Si_bridges": 41, "oxygens_on_one_Si": 14, "O_O_bonds": 0}, "structure_from_the_learned_potentials": {"cell_angstrom": [10.5, 10.5, 29.0], "elements": "O Si Si Si O O O Si O O O Si Si O Si O Si Si Si O Si O O Si O O O Si Si O O O O O Si O O Si O O Si O O O O Si O O Si O O O O Si O Si O O O Si Si O O Si O O O O O O O O O O O O O O O Hf O O O Hf O O O Hf O O Hf O Hf O O O O Hf O O O Hf O O Hf O O Hf Hf Hf O O O Hf O Hf O O O O O Hf Hf Hf Hf O O O Hf Hf O O Hf O O O Hf Hf Hf O Hf O O O Ge Ge Ge O Be O Be O O O Ge O O O O Ge O O O O O Ge", "tags": "0011110000011011100100011010011000111010011111001101010011111000110111101221211111121212122121112112222112212112212122121212211112221222112122211111111111111111111111", "positions_angstrom": [[3.377, 3.662, 6.005], [4.443, 4.417, 6.989], [7.279, 6.715, 9.09], [2.24, 9.813, 12.022], [1.765, 7.364, 14.92], [9.148, 9.019, 11.728], [4.053, 10.207, 8.453], [3.452, 9.07, 7.45], [10.32, 10.194, 5.818], [0.429, 7.787, 7.101], [9.6, 4.135, 7.316], [4.879, 8.535, 12.378], [4.099, 9.889, 10.036], [0.727, 4.237, 5.361], [5.135, 3.614, 14.904], [2.567, 9.567, 10.48], [0.655, 8.193, 13.916], [1.226, 7.245, 8.45], [0.24, 4.218, 8.435], [4.802, 4.479, 13.576], [5.361, 7.169, 6.933], [0.87, 9.965, 8.273], [9.397, 2.346, 5.327], [9.533, 7.994, 10.48], [0.938, 1.427, 9.896], [4.699, 8.564, 6.546], [7.02, 0.688, 10.918], [9.644, 3.925, 5.729], [10.428, 0.563, 8.948], [4.471, 7.031, 12.791], [9.229, 10.462, 9.78], [4.219, 6.012, 6.866], [7.773, 5.666, 7.96], [6.551, 6.678, 5.941], [1.679, 2.085, 11.16], [5.618, 3.04, 10.543], [9.985, 3.784, 9.777], [0.819, 9.331, 6.773], [6.774, 3.226, 15.026], [2.749, 7.837, 8.288], [1.814, 3.294, 6.207], [8.352, 7.887, 9.351], [1.851, 0.866, 12.274], [3.654, 9.616, 12.842], [7.496, 6.32, 13.042], [3.929, 5.497, 12.653], [6.019, 4.172, 6.596], [0.948, 5.666, 8.546], [5.75, 1.584, 11.291], [4.504, 0.766, 10.681], [9.992, 1.498, 7.695], [1.332, 8.566, 12.507], [1.41, 1.772, 5.797], [4.206, 3.752, 10.138], [2.364, 9.515, 6.322], [7.235, 5.285, 6.451], [6.011, 9.275, 13.212], [2.995, 2.802, 10.608], [0.49, 7.9, 9.765], [9.809, 3.297, 11.326], [8.153, 5.73, 11.682], [4.112, 3.984, 8.513], [5.928, 7.349, 8.461], [10.37, 1.303, 6.113], [7.053, 5.896, 10.486], [0.846, 3.294, 11.872], [1.483, 3.366, 7.805], [5.476, 1.676, 12.864], [4.98, 8.698, 10.756], [8.663, 4.228, 11.98], [4.025, 5.094, 11.079], [8.346, 4.826, 5.334], [1.767, 4.904, 16.25], [3.385, 5.358, 21.855], [10.384, 0.107, 21.852], [1.412, 10.058, 16.593], [6.884, 7.885, 21.665], [7.979, 8.546, 14.864], [3.307, 6.725, 17.762], [3.179, 7.926, 19.578], [3.369, 9.312, 18.201], [1.684, 6.558, 20.0], [1.58, 9.214, 19.908], [10.385, 3.884, 23.241], [8.222, 0.732, 17.023], [8.633, 2.59, 23.612], [5.322, 1.71, 19.99], [1.634, 1.221, 22.135], [1.609, 1.747, 20.083], [5.134, 7.843, 23.62], [3.385, 3.882, 23.237], [8.319, 5.907, 15.706], [5.136, 1.22, 22.135], [0.158, 4.215, 14.546], [5.14, 4.267, 20.059], [8.243, 3.713, 19.633], [3.383, 2.631, 21.651], [1.642, 0.298, 18.477], [3.14, 1.488, 18.059], [1.638, 5.03, 23.671], [3.384, 0.104, 21.849], [8.634, 6.476, 22.152], [1.634, 2.59, 23.605], [9.924, 9.559, 18.598], [7.307, 4.535, 16.592], [8.635, 10.287, 23.669], [10.385, 5.36, 21.859], [2.731, 8.528, 16.438], [10.384, 9.14, 23.247], [8.138, 1.499, 15.186], [6.679, 6.167, 17.984], [5.134, 2.589, 23.607], [10.377, 2.635, 21.654], [6.959, 7.536, 19.454], [5.135, 5.029, 23.67], [0.027, 7.889, 19.494], [10.376, 7.887, 21.666], [8.632, 7.844, 23.627], [8.72, 1.18, 19.886], [6.883, 2.633, 21.652], [0.097, 9.493, 14.547], [8.634, 1.223, 22.137], [4.806, 0.477, 14.327], [5.137, 6.472, 22.148], [6.886, 3.882, 23.24], [0.233, 1.769, 17.955], [0.344, 4.347, 18.34], [8.826, 3.266, 16.542], [0.248, 3.203, 16.305], [3.385, 9.138, 23.244], [6.886, 5.358, 21.857], [1.636, 10.285, 23.666], [10.064, 2.846, 19.525], [5.133, 10.285, 23.666], [1.632, 7.844, 23.619], [8.636, 5.031, 23.673], [4.867, 5.244, 18.245], [3.508, 2.646, 19.547], [6.885, 9.138, 23.246], [2.971, 4.392, 18.623], [1.635, 6.473, 22.149], [6.885, 0.105, 21.852], [3.382, 7.883, 21.663], [8.756, 6.899, 19.964], [8.454, 0.02, 18.538], [8.398, 6.998, 14.376], [6.546, 3.13, 19.794], [4.268, 2.285, 15.141], [0.41, 0.085, 15.491], [10.187, 6.865, 13.892], [7.298, 9.668, 14.054], [5.152, 4.756, 16.159], [7.177, 9.357, 18.899], [6.523, 0.306, 15.185], [8.6, 0.245, 11.544], [0.745, 7.105, 17.756], [8.247, 0.365, 13.442], [2.4, 5.414, 13.232], [9.377, 1.809, 11.658], [1.677, 5.564, 17.962], [3.959, 9.448, 15.403], [5.019, 6.942, 19.88], [10.314, 1.498, 15.304], [9.472, 6.548, 11.25], [6.155, 3.465, 18.029], [1.275, 5.541, 14.56]]}, "structure_after_r2SCAN": {"cell_angstrom": [10.5, 10.5, 29.0], "elements": "O Si Si Si O O O Si O O O Si Si O Si O Si Si Si O Si O O Si O O O Si Si O O O O O Si O O Si O O Si O O O O Si O O Si O O O O Si O Si O O O Si Si O O Si O O O O O O O O O O O O O O O Hf O O O Hf O O O Hf O O Hf O Hf O O O O Hf O O O Hf O O Hf O O Hf Hf Hf O O O Hf O Hf O O O O O Hf Hf Hf Hf O O O Hf Hf O O Hf O O O Hf Hf Hf O Hf O O O Ge Ge Ge O Be O Be O O O Ge O O O O Ge O O O O O Ge", "tags": "0011110000011011100100011010011000111010011111001101010011111000110111101221211111121212122121112112222112212112212122121212211112221222112122211111111111111111111111", "positions_angstrom": [[3.377, 3.662, 6.005], [4.443, 4.417, 6.989], [7.278, 6.714, 9.08], [2.291, 9.891, 12.053], [1.836, 7.402, 14.904], [9.152, 8.998, 11.72], [4.053, 10.207, 8.453], [3.452, 9.07, 7.45], [10.32, 10.194, 5.818], [0.429, 7.787, 7.101], [9.6, 4.135, 7.316], [4.935, 8.578, 12.372], [4.106, 9.901, 10.032], [0.727, 4.237, 5.361], [5.279, 3.642, 14.878], [2.584, 9.584, 10.519], [0.657, 8.249, 13.98], [1.226, 7.245, 8.45], [0.24, 4.218, 8.435], [4.94, 4.527, 13.57], [5.361, 7.169, 6.933], [0.87, 9.965, 8.273], [9.397, 2.346, 5.327], [9.542, 7.971, 10.474], [0.944, 1.419, 9.919], [4.699, 8.564, 6.546], [7.038, 0.669, 10.926], [9.644, 3.925, 5.729], [10.428, 0.563, 8.948], [4.564, 7.068, 12.8], [9.236, 10.462, 9.784], [4.219, 6.012, 6.866], [7.773, 5.666, 7.96], [6.551, 6.678, 5.941], [1.696, 2.126, 11.152], [5.65, 3.033, 10.515], [9.973, 3.778, 9.772], [0.819, 9.331, 6.773], [6.916, 3.225, 14.988], [2.749, 7.837, 8.288], [1.814, 3.294, 6.207], [8.359, 7.88, 9.35], [1.934, 0.947, 12.298], [3.704, 9.647, 12.867], [7.524, 6.325, 13.03], [4.056, 5.527, 12.63], [6.019, 4.172, 6.596], [0.948, 5.666, 8.546], [5.778, 1.586, 11.264], [4.511, 0.777, 10.688], [9.992, 1.498, 7.695], [1.312, 8.743, 12.607], [1.41, 1.772, 5.797], [4.243, 3.766, 10.125], [2.364, 9.515, 6.322], [7.235, 5.285, 6.451], [6.077, 9.336, 13.18], [3.012, 2.854, 10.618], [0.504, 7.9, 9.777], [9.802, 3.294, 11.313], [8.161, 5.72, 11.663], [4.112, 3.984, 8.513], [5.928, 7.349, 8.461], [10.37, 1.303, 6.113], [7.055, 5.897, 10.483], [0.836, 3.314, 11.864], [1.483, 3.366, 7.805], [5.529, 1.7, 12.848], [4.998, 8.72, 10.751], [8.655, 4.218, 11.985], [4.13, 5.113, 11.068], [8.346, 4.826, 5.334], [2.01, 4.909, 16.176], [3.633, 5.399, 21.827], [10.632, 0.148, 21.824], [1.669, 10.125, 16.531], [7.131, 7.927, 21.636], [7.935, 8.515, 14.882], [3.539, 6.734, 17.718], [3.419, 7.94, 19.54], [3.566, 9.318, 18.154], [1.924, 6.608, 20.006], [1.821, 9.236, 19.885], [10.632, 3.925, 23.212], [8.444, 0.705, 16.971], [8.881, 2.632, 23.584], [5.565, 1.721, 19.977], [1.882, 1.262, 22.106], [1.853, 1.773, 20.047], [5.381, 7.884, 23.592], [3.633, 3.924, 23.209], [8.462, 5.91, 15.652], [5.384, 1.261, 22.106], [0.258, 4.308, 14.552], [5.387, 4.303, 20.034], [8.47, 3.692, 19.579], [3.631, 2.673, 21.623], [1.891, 0.302, 18.432], [3.404, 1.493, 18.047], [1.886, 5.072, 23.643], [3.632, 0.146, 21.82], [8.882, 6.517, 22.124], [1.881, 2.631, 23.577], [10.189, 9.575, 18.559], [7.499, 4.524, 16.534], [8.882, 10.328, 23.64], [10.633, 5.401, 21.831], [2.922, 8.525, 16.392], [10.631, 9.181, 23.219], [8.273, 1.481, 15.129], [6.918, 6.158, 17.967], [5.382, 2.63, 23.578], [10.625, 2.677, 21.625], [7.206, 7.538, 19.411], [5.383, 5.071, 23.642], [0.276, 7.903, 19.463], [10.623, 7.928, 21.637], [8.879, 7.885, 23.598], [8.987, 1.174, 19.852], [7.131, 2.675, 21.624], [0.035, 9.43, 14.772], [8.882, 1.264, 22.109], [4.908, 0.516, 14.319], [5.384, 6.513, 22.12], [7.134, 3.924, 23.212], [0.458, 1.765, 17.916], [0.57, 4.35, 18.282], [9.005, 3.254, 16.494], [0.421, 3.201, 16.225], [3.632, 9.18, 23.215], [7.134, 5.4, 21.828], [1.883, 10.327, 23.637], [10.318, 2.847, 19.472], [5.381, 10.326, 23.638], [1.879, 7.885, 23.59], [8.884, 5.073, 23.644], [5.1, 5.268, 18.2], [3.753, 2.668, 19.507], [7.132, 9.179, 23.218], [3.196, 4.419, 18.616], [1.882, 6.514, 22.12], [7.133, 0.146, 21.824], [3.63, 7.924, 21.635], [9.001, 6.925, 19.948], [8.712, 0.027, 18.492], [8.455, 7.02, 14.328], [6.77, 3.144, 19.743], [4.38, 2.337, 15.142], [0.543, 0.093, 15.53], [10.233, 6.913, 13.856], [7.35, 9.672, 14.055], [5.337, 4.775, 16.144], [7.455, 9.356, 18.894], [6.623, 0.357, 15.183], [8.629, 0.23, 11.518], [0.989, 7.095, 17.742], [8.342, 0.333, 13.438], [2.526, 5.429, 13.205], [9.378, 1.808, 11.674], [1.913, 5.542, 17.868], [4.177, 9.398, 15.382], [5.264, 6.983, 19.863], [10.513, 1.515, 15.251], [9.487, 6.522, 11.237], [6.333, 3.455, 17.995], [1.419, 5.591, 14.525]]}, "run_times": ["melt and quench of 2 cells with the learned potential PET-MAD, 64 runs (166 atoms): 2,776 to 7,722 s each on 4 vCPUs (AMD EPYC, Intel Xeon).", "r²SCAN relaxation, 128 runs (166 atoms): 108 to 814 s each on 16 vCPUs (AMD EPYC, Intel Xeon).", "HSE06 single point, 4 runs (166 atoms): 473 to 689 s each on 16 vCPUs (AMD EPYC)."]}